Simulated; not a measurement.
{"formula": "MnF5", "space_group": "Pnma", "property": "electronic permittivity and Born charges", "method": {"name": "HSE06 perturbation theory, with the ions held, on the structure from r²SCAN+U+rVV10 (U = 1.7 eV on Mn), in its magnetic order", "program": "dft", "known_error": "In our tests of HSE06 on 15 magnetic insulators, beside four in which it gave no value or didn't finish, the electronic permittivity was typically 6% from the measured one, and no crystal's mean error was much over 10%, except in two compounds of Eu, whose values were 20 and 51% too high, but no tested crystal was made of layers or chains."}, "notes": ["The indices and the reflectance, at normal incidence, hold well below the gap and above the vibrations, and the polarisability is by Clausius and Mossotti's relation. A single permittivity is a mean over directions, and the single index and the reflectance follow from the mean electronic permittivity. The principal indices are listed lowest first, and the birefringence is their spread.", "Tensors have x along a and y in the plane of a and b, and a Born tensor is that of the atom at its site's listed position, with a row for each direction of the field. An element's sites are numbered in the structure's order.", "The remaining notes are on the crystal's structure and ground state.", "In our tests on five chlorides and bromides, the gap in r²SCAN with a U was up to 1.5 eV too narrow. We have tested no fluoride, whose gap may be several eV too narrow.", "r²SCAN+U+rVV10 can choose the wrong magnetic order, or give one to a crystal that really has none."], "caution": "Some of these results are doubtful; see the notes after them.", "structure": {"cell": {"a": 5.25, "b": 7.877, "c": 7.502}, "sites": [["Mn", "4c", 0.264, 0.25, 0.0783], ["F", "4c", 0.0888, 0.25, 0.3047], ["F", "4c", 0.4257, 0.25, 0.8833], ["F", "4c", 0.4804, 0.25, 0.5305], ["F", "8d", 0.2273, 0.536, 0.6191]], "relaxed_in": "r²SCAN+U+rVV10 (U = 1.7 eV on Mn)", "starting_structure": "a guess, made by putting other elements into another crystal's structure, and relaxing or resizing it with learned potentials"}, "values": {"electronic_permittivity": 2.79, "refractive_index": 1.67, "principal_refractive_indices": [1.6, 1.688, 1.721], "birefringence": 0.121, "reflectance_below_the_gap": 0.063, "electronic_polarisability_Å3_per_formula_unit": 6.92, "electronic_permittivity_tensor": [[2.85, 0, 0], [0, 2.96, 0], [0, 0, 2.56]], "born_charges_e": [{"site": "Mn", "mean": 3.96, "tensor": [[5.13, 0, -0.54], [0, 2.87, 0], [0.2, 0, 3.89]]}, {"site": "F1", "mean": -1.18, "tensor": [[-1.83, 0, 1.23], [0, -0.19, 0], [1.2, 0, -1.52]]}, {"site": "F2", "mean": -0.78, "tensor": [[-0.77, 0, 0.76], [0, -0.4, 0], [0.49, 0, -1.17]]}, {"site": "F3", "mean": -0.8, "tensor": [[-1.44, 0, 0.56], [0, -0.38, 0], [0.5, 0, -0.56]]}, {"site": "F4", "mean": -0.6, "tensor": [[-0.54, -0.05, -0.05], [-0.04, -0.95, 0], [-0.04, -0.03, -0.31]]}]}, "ground_state": {"method": "r²SCAN+U+rVV10", "program": "dft", "energy_above_hull_meV_per_atom": 74, "magnetic_order": "ferromagnetic"}, "notes_on_the_results": {"notes": ["Where the gap without exact exchange is narrow or closed, as it is here, HSE06's electronic permittivity can be far off.", "The structure's stability wasn't tested in HSE06. In r²SCAN+U+rVV10 a vibration at Γ is imaginary, at 53i cm⁻¹.", "The remaining notes are on the crystal's structure and ground state.", "Another structure of this formula, one built by analogy with a form of CrF₅, in space group Pbcm, lies 16 meV per atom below the crystal."]}, "run_times": {"this_property": ["HSE06 single point (24 atoms, 24 k-points, spin-polarised): 3.8 min on 16 vCPUs (Intel Xeon).", "HSE06 DFPT permittivity and Born charges with their ground state (24 atoms, 24 k-points, further k-points of its own for the field's response, spin-polarised): 6.6 min on 32 vCPUs (Intel Xeon).", "Together these used 4.6 vCPU-hours."]}}